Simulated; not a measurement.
{"formula": "Ca3Al2Si3O12", "space_group": "Ia-3d", "property": "point defect", "of": {"defect": "Al on Ca's site"}, "method": {"name": "r²SCAN supercell at one k-point, searched from several starting structures in PBEsol, relaxed in VASP, given its energies by single points in our DFT code, corrected for its size, and set against HSE06's band edges", "program": "VASP 6.6.1 for the supercells' structures, with our DFT code for their energies, our DFT code for the band edges and the permittivity, and pydefect 0.10.1 for the correction", "known_error": "This sort of defect wasn't checked systematically, but donors' levels deeper than 0.1 eV were 0.4 eV from measured ones on average, and anion vacancies' 0.6 eV; formation energies were 0.5 eV off for Schottky and Frenkel pairs, nearly all in halides, and a like calculation of neutral oxygen vacancies was 0.8 eV off. All those tests but the oxygen vacancies' had VASP's energies for the supercells, and not our DFT code's. The cells weren't relaxed again in our DFT code, which would usually change the energies only slightly. A capture's relaxation and emission peak are more sensitive to that."}, "notes": ["Charges from +1 to −1 were calculated, in a supercell of 80 atoms whose images lie 10.3 Å apart. There, at one mean-value k-point, away from Γ, VASP relaxed twelve defect structures with PBEsol, and then, with r²SCAN, the best at each charge that the defect held. A relaxation stops, often at its first step in the second functional, once it is predicted to gain under 4 meV more in the first or 8 meV in the second, and that gain is counted. One that runs out of steps may have up to 50 meV left. The size correction (after Kumagai and Oba) uses a static permittivity of 8.6.", "The remaining notes are on the crystal's structure and ground state.", "The gap in r²SCAN is typically 20 to 30% too narrow, by our tests."], "caution": "Some of these results are doubtful; see the notes after them.", "structure": {"cell": {"a": 11.846}, "sites": [["Ca", "24c", 0.125, 0, 0.25], ["Al", "16a", 0, 0, 0], ["Si", "24d", 0.375, 0, 0.25], ["O", "96h", 0.0383, 0.0451, 0.6512]], "relaxed_in": "r²SCAN", "starting_structure": "a measured one from the Crystallography Open Database"}, "values": {"host_band_gap_eV": 7.07, "stable_charges": [1, 0, -1], "transition_levels": [{"charges": "+1/0", "above_valence_band_eV": 6.08, "below_conduction_band_eV": 0.99}, {"charges": "0/-1", "above_valence_band_eV": 6.68, "below_conduction_band_eV": 0.38}], "formation_energy_with_fermi_level_at_valence_band_top_eV": {"+1": -2.41, "0": 3.67, "-1": 10.35}, "formation_energy_with_fermi_level_in_mid_gap_eV": 1.12, "growth_for_these_energies": {"favours_the_defect": "most", "chemical_potentials_from_elements_at_0_K_eV": {"Al": -1.44, "Ca": -2.9}, "in_equilibrium_with": ["elemental Si", "solid Al₂O₃ from the Materials Project", "solid Al₂SiO₅ from the Materials Project"]}, "opposite_growth": {"chemical_potentials_from_elements_at_0_K_eV": {"Al": -6.87, "Ca": -5.78}, "in_equilibrium_with": ["O₂ gas at 1000 K and 1 bar", "solid Ca₂SiO₄ from the Materials Project", "solid Ca₈Si₅O₁₈ from the Materials Project"], "adds_to_formation_energy_eV": 2.55}, "unpaired_electrons": {"+1": 0, "0": 1, "-1": 0}, "capture_of_a_carrier": {"charge_before": 0, "captures": "hole", "zero_phonon_line_eV": 6.08, "relaxation_energy_eV": 1.62, "mean_phonon_energy_meV": 64, "huang_rhys_factor": 25.3, "classical_barrier_to_nonradiative_capture_eV": 3.06, "emission_peak_if_radiative_eV": 4.46, "emission_width_at_300_K_eV": 0.83}}, "ground_state": {"method": "r²SCAN", "program": "our DFT code", "energy_above_hull_meV_per_atom": 0, "magnetic_order": "none"}, "notes_on_the_results": {"notes": ["Aligned by the mean electrostatic potential, HSE06's valence-band top lies 0.86 eV below r²SCAN's, and its conduction-band bottom 0.33 eV above r²SCAN's, whose gap is 5.87 eV with the supercell's settings. Unless it is said below, a deep level stays put while those edges move, so its depth changes by that edge's shift.", "The formation energies and levels are from single points in our DFT code with r²SCAN, at the same k-point, on the structures that VASP relaxed: the perfect cell's and the defect's at charges of +1, 0 and −1. The elements' energies are our DFT code's too, as the chemical potentials are. The structures, the spins, the orbitals that decide which states count and the relaxation that follows a capture are VASP's. So are r²SCAN's own gap and band edges above, and the energy by which the perfect crystal traps a carrier, which therefore compares only roughly with the energies here.", "At a charge of +1, it has 6 O at 1.93 to 2.24 Å, where Ca had 8 O at 2.32 to 2.49 Å (of which 2 O are now 3.07 Å away), and lies 0.6 Å off the site. At a charge of 0, with one unpaired electron and 53% of the atoms' spin on one Al, it has 5 O at 1.96 to 2.50 Å, where Ca had 8 O at 2.32 to 2.49 Å (of which 3 O are now 2.53 to 3.09 Å away), and lies 0.6 Å off the site. At a charge of −1, it has 8 O at 2.38 to 2.61 Å, where Ca had 8 O at 2.32 to 2.49 Å.", "At a charge of 0 the defect can capture a hole from the valence-band top, which frees 6.08 eV. The atoms then move, by 2.5 amu^½ Å in mass-weighted distance, and give 1.62 eV to phonons, so the emission peaks at 4.46 eV. Of that relaxation, 0.47 eV is the correction for the cell's size, mostly for the ions' polarisation beyond it. The motion and its forces are only those within the cell. By the forces that set off that motion, the phonons' mean energy is 64 meV, and so the Huang–Rhys factor is 25. That makes the band 0.76 eV wide at half its height in the cold, and 0.83 eV at 300 K. The two states' parabolas cross 3.1 eV up, which is the classical barrier to capture without light. Any error in HSE06's gap passes into these energies. Stiff modes rule the phonons' mean energy, so the Huang–Rhys factor is a lower bound. The hole is taken from its band's edge, though by this method it first traps itself in this crystal, by 0.77 eV, which would lower the zero-phonon line by as much. In our tests in GaN, this method's emission peaks were 0.15 to 0.9 eV too low.", "O₂ is taken as no richer than at 1000 K and 1 bar, and all else is at 0 K. With the Fermi level less than 2.41 eV above the valence-band top its energy is below zero, so it would form until it had pushed the Fermi level back.", "Only the nearest neighbours are listed, so longer bonds may be left out. HSE06 often makes so wide a gap too narrow, by a few tenths of an eV or, in the widest, by over 2 eV, so levels may lie further from one edge or both than is given, and one just inside the true gap may be missed. The edges' error also passes into the formation energies of charged states, and of those with a shallow or localised carrier."]}, "run_times": {"this_property": ["Our DFT code, r²SCAN single point (80 atoms, 3×3×3 k-mesh): 8 s on 16 vCPUs (AMD EPYC).", "Our DFT code, HSE06 single point (80 atoms, 2×2×2 k-mesh): 2.9 min on 16 vCPUs (AMD EPYC).", "Our DFT code, r²SCAN single point with band energies (80 atoms, 3×3×3 k-mesh, bands at 4 k-points): 12 s on 16 vCPUs (AMD EPYC).", "Our DFT code, r²SCAN DFPT Γ-point phonons, permittivity and Born charges with their ground state (80 atoms, 3×3×3 k-mesh, further k-points of its own for the field's response): 9.0 min on 16 vCPUs (Intel Xeon).", "pydefect, finite-size charge corrections, 12 runs: 2 to 3 s each on 4 vCPUs (AMD EPYC), summing to 25 s.", "Our DFT code, r²SCAN single point, 4 runs (80 atoms, 1 k-point): from 22 s (charged cell) to 36 s on 4 vCPUs (Intel Xeon), summing to 1.9 min.", "Its runs, timed or not, include those on the perfect crystal, and any on an element, but not those behind its hull of competing phases."]}}